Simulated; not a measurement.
{"formula": "C5H6F6O2", "space_group": "P1", "property": "relaxed structure and formation energy", "method": {"name": "r²SCAN+rVV10", "program": "dft", "known_error": "On molecular and organic crystals with hydrogen in our tests, none with a Hubbard U, it put 14 formation energies 0.1 eV per atom below their measured enthalpies, and made volumes 5% too small, on average."}, "notes": ["DFT took every step of the relaxation. No distortion of lower symmetry was looked for, except any that an order of spins or orbitals brings, so the crystal may be unstable against one.", "The hull is built from a list of measured and predicted phases of these elements, in the same method. Most of those were relaxed by a learned potential and then loosely by DFT, which in a few left the potential's cell as it was.", "The formation energy leaves out zero-point energy, which matters with so much hydrogen.", "The cohesive energy is relative to free atoms, and not to free molecules.", "An organic compound can lie far above the hull and still keep, since its bonds change only over high barriers.", "The groups are judged by their atoms' distances, and leave out bonds to metals.", "A label such as C1 counts that element's sites, in the structure's order.", "The formation energy is relative to graphite, H₂ molecules, O₂ molecules and F₂ molecules.", "Another structure of this formula may hold other molecules, as an isomer does, and then isn't a form of the same compound.", "In a crystal of molecules, the gap in r²SCAN+rVV10 was typically 35 to 45% narrower than by G₀W₀ in our tests."], "structure": {"cell": {"a": 4.724, "b": 5.581, "c": 13.094, "alpha": 84.44, "beta": 88.03, "gamma": 87.24}, "sites": [["C", "1a", 0, 0, 0], ["C", "1a", 0.052, 0.9573, 0.1163], ["C", "1a", 0.2053, 0.7174, 0.1474], ["C", "1a", 0.2722, 0.7271, 0.6497], ["C", "1a", 0.4075, 0.9656, 0.6179], ["C", "1a", 0.4795, 0.0036, 0.5016], ["C", "1a", 0.568, 0.2564, 0.4573], ["C", "1a", 0.6892, 0.2613, 0.348], ["C", "1a", 0.7849, 0.2691, 0.8503], ["C", "1a", 0.9029, 0.2576, 0.9574], ["H", "1a", 0.0664, 0.6246, 0.2867], ["H", "1a", 0.0814, 0.5742, 0.123], ["H", "1a", 0.075, 0.721, 0.6095], ["H", "1a", 0.3869, 0.6399, 0.79], ["H", "1a", 0.4131, 0.712, 0.1088], ["H", "1a", 0.4181, 0.5824, 0.6273], ["H", "1a", 0.5373, 0.1813, 0.3015], ["H", "1a", 0.5614, 0.5845, 0.2924], ["H", "1a", 0.5913, 0.1701, 0.8541], ["H", "1a", 0.8869, 0.1528, 0.3478], ["H", "1a", 0.8981, 0.591, 0.795], ["H", "1a", 0.941, 0.1813, 0.8007], ["O", "1a", 0.2134, 0.7065, 0.7564], ["O", "1a", 0.2398, 0.6932, 0.2546], ["O", "1a", 0.7441, 0.4991, 0.3096], ["O", "1a", 0.7198, 0.5098, 0.8133], ["F", "1a", 0.1321, 0.3985, 0.9548], ["F", "1a", 0.1985, 0.143, 0.1448], ["F", "1a", 0.2362, 0.154, 0.6446], ["F", "1a", 0.2433, 0.9393, 0.9488], ["F", "1a", 0.2498, 0.9497, 0.4504], ["F", "1a", 0.3341, 0.4096, 0.4586], ["F", "1a", 0.6525, 0.974, 0.6695], ["F", "1a", 0.6932, 0.8425, 0.4812], ["F", "1a", 0.7086, 0.3464, 0.0246], ["F", "1a", 0.7572, 0.335, 0.5211], ["F", "1a", 0.801, 0.8469, 0.9785], ["F", "1a", 0.7949, 0.9657, 0.1669]], "relaxed_in": "r²SCAN+rVV10", "before_relaxation": {"source": "a measured one from the Crystallography Open Database", "space_group": "P1", "cell": {"a": 4.864, "b": 5.738, "c": 13.325, "alpha": 82.81, "beta": 87.27, "gamma": 86.44}, "sites": [["C", "1a", 0, 0, 0], ["C", "1a", 0.0551, 0.9511, 0.1141], ["C", "1a", 0.1991, 0.7148, 0.1436], ["C", "1a", 0.2925, 0.7245, 0.6461], ["C", "1a", 0.411, 0.9613, 0.6151], ["C", "1a", 0.4929, 0.0039, 0.5014], ["C", "1a", 0.5688, 0.2509, 0.4561], ["C", "1a", 0.6913, 0.2625, 0.3487], ["C", "1a", 0.799, 0.2701, 0.8503], ["C", "1a", 0.9095, 0.2516, 0.9563], ["H", "1a", 0.0784, 0.648, 0.2789], ["H", "1a", 0.0901, 0.5895, 0.1234], ["H", "1a", 0.123, 0.7135, 0.609], ["H", "1a", 0.3712, 0.6441, 0.7837], ["H", "1a", 0.3823, 0.7068, 0.1081], ["H", "1a", 0.4273, 0.5977, 0.6289], ["H", "1a", 0.5646, 0.1958, 0.3053], ["H", "1a", 0.5907, 0.5617, 0.2825], ["H", "1a", 0.6308, 0.1807, 0.8521], ["H", "1a", 0.869, 0.1686, 0.3482], ["H", "1a", 0.8831, 0.5742, 0.7945], ["H", "1a", 0.9386, 0.201, 0.8043], ["O", "1a", 0.2296, 0.6968, 0.7528], ["O", "1a", 0.2306, 0.6794, 0.2494], ["O", "1a", 0.7337, 0.5006, 0.3103], ["O", "1a", 0.7366, 0.5088, 0.8135], ["F", "1a", 0.1299, 0.3873, 0.955], ["F", "1a", 0.2019, 0.1267, 0.1392], ["F", "1a", 0.2318, 0.1389, 0.6388], ["F", "1a", 0.2322, 0.938, 0.948], ["F", "1a", 0.2807, 0.9444, 0.45], ["F", "1a", 0.3342, 0.3953, 0.4569], ["F", "1a", 0.6402, 0.9774, 0.6683], ["F", "1a", 0.7104, 0.8538, 0.4848], ["F", "1a", 0.7167, 0.3398, 0.0209], ["F", "1a", 0.7433, 0.3327, 0.5181], ["F", "1a", 0.8038, 0.8561, 0.9806], ["F", "1a", 0.8073, 0.9652, 0.165]]}}, "values": {"formation_energy_eV_per_atom": -1.034, "energy_above_hull_meV_per_atom": 245, "cohesive_energy_eV_per_atom": 4.38, "band_gap_eV": 6.34, "gap_is_direct": false, "least_direct_gap_eV": 6.39, "density_g_per_cm3": 2.05, "volume_Å3_per_atom": 9.03, "magnetic_order": "none", "covalent_groups_of_non_metals_per_formula_unit": {"C5H6F6O2": 1}, "dimensions_of_bonding": 0, "is_polar": true, "nearest_neighbours_Å": {"H–O": 0.98, "C–H": 1.09, "C–F": 1.35}, "neighbours": {"C1, C2, C5, C6, C7 and C10": "2 F at 1.35 to 1.37 Å (107 to 108° apart) and 2 C at 1.52 to 1.55 Å", "C3, C4, C8 and C9": "2 H at 1.09 to 1.10 Å (109° apart), 1 O at 1.41 Å and 1 C at 1.52 Å (O–C–C 109 to 110°)", "H1, H4, H8 and H11": "1 O at 0.98 to 0.99 Å, facing 1 O at 1.68 to 1.72 Å (O–H···O 164 to 174°)", "H2, H3, H5, H6, H7, H9, H10 and H12": "1 C at 1.09 to 1.10 Å", "O1, O2, O3 and O4": "1 H at 0.98 to 0.99 Å and 1 C at 1.41 Å", "F1, F2, F3, F4, F5, F6, F7, F8, F9, F10, F11 and F12": "1 C at 1.35 to 1.37 Å"}, "lowest_mixture_of_other_formulas": [{"formula": "HF", "space_group": "Cmc2_1", "share_of_atoms": 0.632, "formation_energy_eV_per_atom": -1.678, "structure_is_from": "our own calculations"}, {"formula": "C", "share_of_atoms": 0.21}, {"formula": "CO2", "space_group": "Pa-3", "share_of_atoms": 0.158, "formation_energy_eV_per_atom": -1.384, "structure_is_from": "the Materials Project"}], "energy_above_that_mixture_meV_per_atom": 245}, "measured": ["Measured at 173 K: a = 4.864 Å, b = 5.738 Å, c = 13.325 Å, α = 82.81°, β = 87.27° and γ = 86.44° (Ha and Young, Acta Crystallographica C, 2009; COD 2017254). The relaxed volume is 6.8% smaller. In the measured cell, the relaxed fractional coordinates put every atom but H within 0.14 Å of its measured place, and every H within 0.22 Å. A measured place of H is often rough, above all where it was found with X-rays, which hardly see H and put it too near the atom that it is bonded to.", "Measured: volume 9.93 Å³/atom (283 K, diffraction).", "Measured: volume 10.01 Å³/atom (283 K, diffraction)."], "notes_on_the_results": {"notes": ["Its volume ends 7% smaller than in the measured structure from which it began. The calculation leaves out thermal and zero-point expansion.", "The strongest bonds, judged by their lengths, form separate C₅H₆O₂F₆ groups, and the shortest contact between those is H–O at 1.68 Å. Between atoms other than H it is O–O at 2.66 Å.", "Another structure of this formula, a measured one (COD 2017255) in space group P1 too, lies 1 meV per atom above the crystal, which counts as a tie, and has nearly the same volume.", "No moments survive from a start with parallel spins.", "The band gap is indirect, from the zone-boundary point k = (0, 0.5, 0) to Γ. The least direct gap lies at Γ. Here k is in the reciprocal axes of the conventional cell."]}, "run_times": {"relaxation_and_ground_state": ["The learned potential PET-MAD, first guess at the structure, which DFT may not use (38 atoms): 29 s on 4 vCPUs (AMD EPYC).", "r²SCAN+rVV10 single point, 2 runs (38 atoms, spin-polarised): 29 s (24 k-points) and 37 s (32 k-points) on 16 vCPUs (AMD EPYC).", "r²SCAN+rVV10 relaxation, unconverged, 2 runs (38 atoms, 30 steps): 4.9 min (24 k-points) and 8.1 min (32 k-points) on 16 vCPUs.", "r²SCAN+rVV10 relaxation, 7 runs (38 atoms): from 16 s (32 k-points, 2 steps) to 2.3 min (24 k-points, 15 steps) on 16 vCPUs (AMD EPYC), summing to 8.7 min.", "r²SCAN+rVV10 single point with band energies, 2 runs (38 atoms, 32 k-points): 24 s (bands at 14 k-points) and 67 s (bands at 103 k-points) on 16 vCPUs (AMD EPYC).", "Together these used 6.5 vCPU-hours."]}}